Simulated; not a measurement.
{"formula": "NbC", "space_group": "Fm-3m", "property": "the optical frequencies, with the atoms that move in each", "method": {"name": "lattice dynamics at Γ, starting from the crystal as relaxed in rVV10", "program": "VASP 6.6.1", "run_in": "rVV10", "as_run": ["VASP calculated the vibrations at Γ from displacements in rVV10, for the relaxed crystal."], "in_general": "The harmonic frequencies at the zone centre of the primitive cell are calculated in the ground state's own method and magnetic order, for a metal or an insulator. They leave out the longitudinal shift, anharmonicity and the rest of the zone, so they can't show that a crystal is stable. Against 15 or more crystals' measurements, r²SCAN's and HSE06's highest frequency was typically 2 or 3% off, more if soft. Our DFT code gives the force constants, or VASP the forces on displaced atoms, from which our own scripts take them. The scripts impose the crystal's symmetry and the acoustic sum rule, and find the modes."}, "notes": ["VASP calculated the vibrations at Γ from displacements in rVV10, for the relaxed crystal."], "values": {"lowest_optical_vibration_at_Γ_in_cm⁻¹": 498, "highest_vibration_at_Γ_without_the_longitudinal_shift_in_cm⁻¹": 498}, "structure": {"cell": {"a": 4.518}, "sites": [["Nb", "4a", 0, 0, 0], ["C", "4b", 0.5, 0.5, 0.5]], "relaxed_in": "rVV10", "starting_structure": "a measured one from the Crystallography Open Database"}, "notes_on_the_results": {"notes": ["Optical vibrations at Γ in cm⁻¹: 498 (×3). Its kinetic energy is 89% C and 11% Nb.", "Each element's frequency in cm⁻¹, if one of its atoms moved in every primitive cell, all in step, with the other atoms held, as a root mean square over sites and directions: Nb 169 and C 469. That leaves out the forces between an atom and its own copies, the nearest 3.2 Å away, so an atom that moved alone could be far faster. The root mean square of all the frequencies at Γ, with the three acoustic ones as zero, is 352 cm⁻¹."]}, "run_times": {"this_calculation": ["VASP, rVV10 forces in one displaced cell for Γ phonons, 2 runs (2 atoms, 21×21×21 k-mesh): 82 to 88 s each on 16 vCPUs."]}}